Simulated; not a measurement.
{"series": "Core levels of the products of the adsorption of the methylsilanes on bare CoSi₂(111), ending in a Si–Co–Si trilayer", "what_changes": "the number of methyl groups", "about": "These values are gathered from the members' own records, and the series may have further members that aren't given here. A pair of members is compared in the methods that have both. The methods disagree on it if two put it in opposite orders, each by more than any stated margin, and it's otherwise too close to tell if one is within that margin. Signs are counted likewise. A percentage is null where the mean size is within the margin. Agreement between methods doesn't show that they're right.", "quantities": [{"quantity": "Si 2p3/2 binding energy from the Fermi level, in eV", "methods_and_checks": ["Plane-wave PAW DFT in VASP 6.6.1, as the difference of total energies with and without a core hole, corrected on a surface for the hole's periodic images. Each functional takes the same structure, which r²SCAN+rVV10 in our DFT code relaxed, mostly from a learned potential's proposal. Each element's binding energies are tied to one measured line, so the functionals' agreement on their size shows little, and it's their changes between members that test them. The runs have a frozen core, and on our test molecules r²SCAN's 2p shifts of Al, Si, P and S were on average 6 to 7% larger than all-electron PySCF's, by up to 0.6 eV, and some metals' were off by as large a share or more. A small shift whose initial- and final-state parts nearly cancel can be off by a larger one. A member with unlike atoms of an element gives the sort that its note names. Unless the quantity names an element, that atom can be of another element from one member to the next, as the one that binds comes first. Outside metals each face has its own zero, its vacuum level, so a change of binding energy between faces includes that of their potentials, and spectra wouldn't show it as it stands. Members can differ in their site and coverage, and their own records have the known errors."], "members": [{"member": "SiH4", "note": "2p3/2 of Si in SiH3, bonded to 3 H, and to Co of the surface; its sort is unchecked against measurements", "r²SCAN": 99.12, "RPBE": 99.22, "PBEsol": 99.25}, {"member": "SiHMe3", "note": "2p3/2 of Si in C3H9Si, bonded to 3 C, and to Co of the surface; its sort is unchecked against measurements", "r²SCAN": 99.18, "RPBE": 99.27, "PBEsol": 99.34}], "agreement": {"margin": 0.1, "all methods": {"on_each_member's_sign": {"agree": 2, "disagree": 0}, "on_each_pair's_order": {"agree": 0, "disagree": 0, "too_close_to_tell": 1}}, "RPBE against r²SCAN": {"on_each_member's_sign": {"agree": 2, "disagree": 0}, "on_each_pair's_order": {"agree": 0, "disagree": 0, "too_close_to_tell": 1}, "mean_difference": 0.095, "mean_absolute_difference_as_percent_of_the_mean_size": 0.1, "mean_absolute_difference_in_changes_between_members_as_percent_of_their_mean_size": null}, "PBEsol against r²SCAN": {"on_each_member's_sign": {"agree": 2, "disagree": 0}, "on_each_pair's_order": {"agree": 0, "disagree": 0, "too_close_to_tell": 1}, "mean_difference": 0.145, "mean_absolute_difference_as_percent_of_the_mean_size": 0.1, "mean_absolute_difference_in_changes_between_members_as_percent_of_their_mean_size": null}}}, {"quantity": "shift of the named atom's line from the free molecule's, in eV", "methods_and_checks": ["Plane-wave PAW DFT in VASP 6.6.1, as the difference of total energies with and without a core hole, corrected on a surface for the hole's periodic images. Each functional takes the same structure, which r²SCAN+rVV10 in our DFT code relaxed, mostly from a learned potential's proposal. Each element's binding energies are tied to one measured line, so the functionals' agreement on their size shows little, and it's their changes between members that test them. The runs have a frozen core, and on our test molecules r²SCAN's 2p shifts of Al, Si, P and S were on average 6 to 7% larger than all-electron PySCF's, by up to 0.6 eV, and some metals' were off by as large a share or more. A small shift whose initial- and final-state parts nearly cancel can be off by a larger one. A member with unlike atoms of an element gives the sort that its note names. Unless the quantity names an element, that atom can be of another element from one member to the next, as the one that binds comes first. Outside metals each face has its own zero, its vacuum level, so a change of binding energy between faces includes that of their potentials, and spectra wouldn't show it as it stands. Members can differ in their site and coverage, and their own records have the known errors."], "members": [{"member": "SiH4", "note": "2p3/2 of Si in SiH3, bonded to 3 H, and to Co of the surface; counted from free SiH4's Si bonded to 4 H; its sort is unchecked against measurements", "r²SCAN": -2.69, "RPBE": -2.82, "PBEsol": -2.65}, {"member": "SiHMe3", "note": "2p3/2 of Si in C3H9Si, bonded to 3 C, and to Co of the surface; counted from free SiHMe3's Si bonded to H and 3 C; its sort is unchecked against measurements", "r²SCAN": -1.5, "RPBE": -1.59, "PBEsol": -1.46}], "agreement": {"margin": 0.1, "all methods": {"on_each_member's_sign": {"agree": 2, "disagree": 0}, "on_each_pair's_order": {"agree": 1, "disagree": 0}}, "RPBE against r²SCAN": {"on_each_member's_sign": {"agree": 2, "disagree": 0}, "on_each_pair's_order": {"agree": 1, "disagree": 0}, "mean_difference": -0.11, "mean_absolute_difference_as_percent_of_the_mean_size": 5.3, "mean_absolute_difference_in_changes_between_members_as_percent_of_their_mean_size": 3.4}, "PBEsol against r²SCAN": {"on_each_member's_sign": {"agree": 2, "disagree": 0}, "on_each_pair's_order": {"agree": 1, "disagree": 0}, "mean_difference": 0.04, "mean_absolute_difference_as_percent_of_the_mean_size": 1.9, "mean_absolute_difference_in_changes_between_members_as_percent_of_their_mean_size": 0.0}}}, {"quantity": "shift from the substrate's own line, of a surface atom that the species has changed, in eV", "methods_and_checks": ["Plane-wave PAW DFT in VASP 6.6.1, as the difference of total energies with and without a core hole, corrected on a surface for the hole's periodic images. Each functional takes the same structure, which r²SCAN+rVV10 in our DFT code relaxed, mostly from a learned potential's proposal. Each element's binding energies are tied to one measured line, so the functionals' agreement on their size shows little, and it's their changes between members that test them. The runs have a frozen core, and on our test molecules r²SCAN's 2p shifts of Al, Si, P and S were on average 6 to 7% larger than all-electron PySCF's, by up to 0.6 eV, and some metals' were off by as large a share or more. A small shift whose initial- and final-state parts nearly cancel can be off by a larger one. A member with unlike atoms of an element gives the sort that its note names. Unless the quantity names an element, that atom can be of another element from one member to the next, as the one that binds comes first. Outside metals each face has its own zero, its vacuum level, so a change of binding energy between faces includes that of their potentials, and spectra wouldn't show it as it stands. Members can differ in their site and coverage, and their own records have the known errors."], "members": [{"member": "SiH4", "note": "2p3/2 of surface Co bonded to 7 Si, and to Si of the species; its sort is unchecked against measurements", "r²SCAN": 0.0, "RPBE": -0.02, "PBEsol": -0.03}, {"member": "SiHMe3", "note": "2p3/2 of surface Co bonded to 7 Si, and to Si of the species; its sort is unchecked against measurements", "r²SCAN": -0.03, "RPBE": -0.05, "PBEsol": -0.05}], "agreement": {"margin": 0.1, "all methods": {"on_each_member's_sign": {"agree": 0, "disagree": 0, "too_close_to_tell": 2}, "on_each_pair's_order": {"agree": 0, "disagree": 0, "too_close_to_tell": 1}}, "RPBE against r²SCAN": {"on_each_member's_sign": {"agree": 0, "disagree": 0, "too_close_to_tell": 2}, "on_each_pair's_order": {"agree": 0, "disagree": 0, "too_close_to_tell": 1}, "mean_difference": -0.02, "mean_absolute_difference_as_percent_of_the_mean_size": null, "mean_absolute_difference_in_changes_between_members_as_percent_of_their_mean_size": null}, "PBEsol against r²SCAN": {"on_each_member's_sign": {"agree": 0, "disagree": 0, "too_close_to_tell": 2}, "on_each_pair's_order": {"agree": 0, "disagree": 0, "too_close_to_tell": 1}, "mean_difference": -0.025, "mean_absolute_difference_as_percent_of_the_mean_size": null, "mean_absolute_difference_in_changes_between_members_as_percent_of_their_mean_size": null}}}]}